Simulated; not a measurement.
{"formula": "La4PdS7", "space_group": "C2/m", "property": "band gap", "method": {"name": "HSE06, without phonons or spin–orbit coupling, but for the values that name the coupling", "program": "dft", "known_error": "In our tests on nine compounds of Pd, Pt or Ir without moments, none an oxide, fluoride or chloride, HSE06 missed the measured gap by 0.3 eV on average, either way."}, "notes": ["HSE06's band edges were sought on its k-mesh, at points where the ground state's bands lie at or near their edges, and where its own levels pointed to a narrower gap. So a place that symmetry doesn't fix is usually taken from those bands, and is only rough.", "The change that spin–orbit coupling makes to the gap is from HSE06 made self-consistent with it.", "Coordinates of k are in the reciprocal axes of the conventional cell."], "caution": "The crystal's structure or ground state is in some doubt; see the notes after the results.", "values": {"band_gap_eV": 0.57, "gap_type": "indirect", "valence_top_at": "zone-boundary point k = (0.5, 0.5, −0.5)", "conduction_bottom_at": "zone-boundary point k = (0, 0, 0.5)", "least_direct_gap_eV": 0.82, "least_direct_gap_at": "near k = (0.81, 0, −0.68)", "band_gap_with_spin_orbit_eV": 0.57, "least_direct_gap_with_spin_orbit_eV": 0.83}, "structure": {"cell": {"a": 15.436, "b": 4.731, "c": 10.791, "beta": 130.63}, "sites": [["La", "4i", 0.2747, 0, 0.6708], ["La", "4i", 0.4131, 0, 0.2176], ["Pd", "2a", 0, 0, 0], ["S", "2b", 0, 0.5, 0], ["S", "4i", 0.0719, 0, 0.2707], ["S", "4i", 0.216, 0, 0.8625], ["S", "4i", 0.3632, 0, 0.4455]], "relaxed_in": "r²SCAN", "starting_structure": "a calculated one from the Open Quantum Materials Database"}, "ground_state": {"method": "r²SCAN", "program": "dft", "energy_above_hull_meV_per_atom": 88, "band_gap_eV": 0.0, "magnetic_order": "none"}, "notes_on_the_results": {"notes": ["The structure was relaxed as a metal's, since r²SCAN leaves it no gap.", "The remaining notes are on the crystal's structure and ground state.", "The ground state's bands, in r²SCAN, touch or overlap only slightly, and that functional can close a real gap."]}, "run_times": {"this_property": ["HSE06 single point with band energies, 8 runs (12 atoms): from 20 s (24 k-points, bands at 5 k-points) to 32 s (60 k-points, bands at 9 k-points) on 16 vCPUs (AMD EPYC), summing to 3.5 min.", "HSE06 single point, 3 runs (12 atoms): from 19 s (24 k-points) to 25 s (60 k-points) on 16 vCPUs (AMD EPYC), summing to 67 s.", "r²SCAN+SOC single point with band energies (12 atoms, 108 k-points, with a search for the band edges over many further k-points): 43 s on 16 vCPUs (AMD EPYC).", "HSE06+SOC single point with band energies, 3 runs (12 atoms, 45 k-points): from 1.8 min (bands at 3 k-points) to 2.4 min (bands at 11 k-points) on 32 vCPUs (AMD EPYC), summing to 6.2 min.", "Together these used 4.8 vCPU-hours."]}}